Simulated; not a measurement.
{"formula": "Ba2SrTeO6", "space_group": "R-3", "property": "point defect", "of": {"defect": "V on Te's site"}, "method": {"name": "HSE06 supercell at one k-point, with the atoms held where r²SCAN left them after a search in PBEsol, and corrected for its size", "program": "VASP 6.6.1, with our DFT code for the band gap and the permittivities, and pydefect 0.10.1 for the correction", "known_error": "Twelve levels of V to Ni in five semiconductors, none an oxide or halide, lay 0.2 eV too near the valence band on average and up to 0.75."}, "notes": ["Charges from +3 to −2 were calculated, in a supercell of 60 atoms whose images lie 10.4 Å apart. There, at one mean-value k-point, away from Γ, VASP relaxed 25 defect structures with PBEsol, and then, with r²SCAN, the best at each charge that the defect held. A relaxation stops, often at its first step in the second functional, once it is predicted to gain under 4 meV more in the first or 8 meV in the second, and that gain is counted. One that runs out of steps may have up to 50 meV left. The size correction (after Kumagai and Oba) uses a static permittivity of 15.0 to 19.5 by axis.", "Where V has a partly filled d or f shell, its levels are less sure, since its structures and spins come from semilocal functionals, and a hybrid too can misplace such a shell.", "This V has no valence electron left to give once the defect's charge is −1, so at +1 the further holes are on the host's atoms. Only the nearest neighbours are listed, so longer bonds may be left out.", "The remaining notes are on the crystal's structure and ground state.", "The gap in r²SCAN is typically 20 to 30% too narrow, by our tests."], "caution": "Some of these results are doubtful; see the notes after them.", "structure": {"cell": {"a": 6.113, "c": 14.745}, "sites": [["Ba", "6c", 0, 0, 0.2516], ["Sr", "3a", 0, 0, 0], ["Te", "3b", 0, 0, 0.5], ["O", "18f", 0.0399, 0.4721, 0.2422]], "relaxed_in": "r²SCAN", "starting_structure": "a calculated one from the Materials Project"}, "values": {"host_band_gap_eV": 5.28, "stable_charges": [1, -1, -2], "further_charges_may_be_stable": true, "transition_levels": [{"charges": "+1/-1", "above_valence_band_eV": 1.85, "below_conduction_band_eV": 3.43}, {"charges": "-1/-2", "above_valence_band_eV": 3.45, "below_conduction_band_eV": 1.83}]}, "ground_state": {"method": "r²SCAN", "program": "our DFT code", "energy_above_hull_meV_per_atom": 0, "magnetic_order": "none"}, "notes_on_the_results": {"notes": ["VASP then ran HSE06 on five of the defect's structures and on the perfect cell, with the atoms held. Those are the states that were stable in r²SCAN or might become so, with any other spin that lay lowest in PBEsol but that neither of the two could hold, and the hybrid hasn't tested any other charge. The valence-band top is the perfect cell's highest level, moved by r²SCAN's step from its k-point to the true top, and the gap of 5.3 eV is HSE06's by our DFT code. These values leave out spin–orbit coupling, which hardly changes the ground state's gap.", "A charge of +2 isn't counted, since in r²SCAN the last carrier at +2 lies on the host, and is repelled by the defect.", "As the Fermi level rises through the gap, the defect's charge seems to go from +2 to +1, then −1, then −2. (+2/+1) isn't settled, and came out 0.55 eV above the valence-band top and 4.73 eV below the conduction-band bottom. (+1/−1) lies 1.85 eV above the valence-band top and 3.43 eV below the conduction-band bottom. It takes more than one electron at once (negative U), and there the charge 0 lies 0.29 eV higher. (−1/−2) lies 3.45 eV above the valence-band top and 1.83 eV below the conduction-band bottom.", "Counting from the valence-band top, the study from r²SCAN's energies, in the same gap, has (+2/+1) at 0.66 eV; (+1/−1) at 1.73 eV; (−1/−2) at 4.06 eV. Not all of that study's levels are settled.", "At a charge of −1, it has 6 O at 1.91 Å, where Te had 6 O at 1.93 Å. At a charge of −2, with one unpaired electron and 96% of the atoms' spin on one V, it has 6 O at 1.95 to 1.98 Å, where Te had 6 O at 1.93 Å. At a charge of +1, it has 5 O at 1.75 to 2.11 Å, where Te had 6 O at 1.93 Å (of which 1 O is now 2.14 Å away), and lies 0.3 Å off the site, and 2 O atoms have moved 0.6 to 0.8 Å off their sites, and two O have formed a bond of 1.48 Å. At a charge of +2, with one unpaired electron and 89% of the atoms' spin on three O, it has 4 O at 1.72 to 1.85 Å, where Te had 6 O at 1.93 Å (of which 2 O are now 2.15 Å away), and lies 0.3 Å off the site, and 2 O atoms have moved 0.7 to 0.9 Å off their sites, and two O have formed a bond of 1.39 Å.", "At a charge of +2, HSE06 leaves a force of 1.8 eV/Å, net of any in the perfect cell, on an atom, so that state might gain up to some tenths of an eV by relaxing.", "HSE06 often makes so wide a gap too narrow, by a few tenths of an eV or, in the widest, by over 2 eV, so levels may lie further from one edge or both than is given, and one just inside the true gap may be missed."]}, "run_times": {"this_property": ["Our DFT code, r²SCAN single point (10 atoms, 4×4×4 k-mesh): 6 s on 4 vCPUs (AMD EPYC).", "Our DFT code, HSE06 single point with band energies (10 atoms, 3×3×3 k-mesh, bands at 4 k-points): 30 s on 16 vCPUs (AMD EPYC).", "Our DFT code, r²SCAN single point with band energies (10 atoms, 5×5×5 k-mesh, bands at 4 k-points): 7 s on 4 vCPUs (AMD EPYC).", "Our DFT code, r²SCAN DFPT Γ-point phonons, permittivity and Born charges with their ground state (10 atoms, 4×4×4 k-mesh, further k-points of its own for the field's response): 24 s on 16 vCPUs (AMD EPYC).", "pydefect, finite-size charge corrections, 31 runs: 2 to 3 s each on 4 vCPUs, summing to 77 s.", "Its runs, timed or not, include those on the perfect crystal, and the semilocal search for the defect's structures."]}}